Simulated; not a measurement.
{"formula": "Pd4Au2Bi3", "space_group": "C2/m", "property": "Mössbauer parameters", "of": {"nucleus": "197Au"}, "method": {"name": "r²SCAN", "program": "dft", "known_error": "Those of linear gold(I) were 11 to 38% too small, and those of square-planar gold(III) up to 1.9 mm/s off, most of all where the measured one is near zero."}, "notes": ["Spin–orbit coupling is left out, which can move the gradients at and beside Au and Bi. In our tests it moved some heavy elements' by next to nothing, and Bi's in Bi₂Se₃ by over half."], "structure": {"cell": {"a": 9.756, "b": 3.725, "c": 10.035, "beta": 93.41}, "sites": [["Pd", "4i", 0.1342, 0, 0.4384], ["Pd", "4i", 0.3137, 0, 0.0878], ["Au", "4i", 0.3409, 0, 0.7805], ["Bi", "2a", 0, 0, 0], ["Bi", "4i", 0.4019, 0, 0.3531]], "relaxed_in": "r²SCAN", "starting_structure": "a calculated one from the Alexandria database"}, "values": {"sites": {"Au": {"isomer_shift_mm_per_s": null, "quadrupole_splitting_mm_per_s": 1.41, "Vzz_1e21_V_per_m2": 12.3, "asymmetry": 0.68, "Vzz_axis": "at 72° to its shortest bond (to Pd)"}}}, "ground_state": {"method": "r²SCAN", "program": "dft", "energy_above_hull_meV_per_atom": 85, "magnetic_order": "none"}, "notes_on_the_results": {"notes": ["The parameters are for atoms at rest. Velocities are for the γ ray of 77.3 keV. The splitting has the sign of eQVzz, for the ground level's tabulated quadrupole moment Q of +547 mb (Stone, IAEA, INDC(NDS)-0833, 2021).", "At Au the isomer shift comes out as +1.55 mm/s.", "By Löwdin's projections in the DFT code, Au's d orbitals hold 9.74 electrons, and dxy + dx²−y² − (dxz + dyz)/2 − dz² is −0.01, with z along the axis of Vzz. These counts move charge from anions to cations, so they compare only between sites with like neighbours, and to about 0.03 electron. A positive imbalance makes Vzz more positive, but uneven p orbitals, which aren't counted, often outweigh it.", "The isomer shift is against a source in Pt, from the density at the nucleus by a straight line that is fitted to the measured shifts of 12 sites. It misses those by nearly a fifth of their range, so the shift isn't given as a value."]}, "run_times": {"this_property": ["r²SCAN single point with electric field gradients (9 atoms, 2,160 k-points): 1.9 min on 16 vCPUs (Intel Xeon).", "r²SCAN single point with electric field gradients on a coarser k-mesh as a check (9 atoms, 1,152 k-points): 1.8 min on 4 vCPUs (Intel Xeon).", "r²SCAN single point (9 atoms, 540 k-points): 18 s on 16 vCPUs (AMD EPYC).", "Together these used 42 vCPU-minutes."]}}